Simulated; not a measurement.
{"formula": "FeO(OH)", "space_group": "Cmc2_1", "property": "magnetic ground state among collinear orders", "method": {"name": "r²SCAN+U+rVV10 (U = 2.5 eV on Fe)", "program": "dft", "known_error": "On oxides and halides with a U in our tests, it told rightly whether a magnet has a net moment or is an antiferromagnet in 158 of 184, missed measured ordered moments by 0.3 μB on average, and gave an order to 10 of 11 that really have none. Its competing phases and elements may have used any of our builds. Put on one zero, their energies agreed within 0.13 meV per atom in nine of ten, but about one magnetic run in fifty ended in another state."}, "notes": ["The moments are spins alone, and a site's is that within a sphere whose radius is about 0.4 of its atom's shortest bond.", "A label such as O1 counts that element's sites, in the structure's order.", "A real form can lie above another if it is made at high pressure or temperature. DFT can also misrank two forms, as r²SCAN puts rutile above anatase, and hcp Co above bcc.", "In our tests on oxides, the gap in r²SCAN with a U missed measured ones by 0.5 eV on average, and was about as often too wide as too narrow."], "caution": "Some of these results are doubtful; see the notes after them.", "structure": {"cell": {"a": 3.063, "b": 12.39, "c": 3.882}, "sites": [["Fe", "4a", 0, 0.1765, 0], ["O", "4a", 0, 0.2093, 0.4994], ["O", "4a", 0, 0.429, 0.5034], ["H", "4a", 0, 0.4821, 0.3098]], "relaxed_in": "r²SCAN+U+rVV10 (U = 2.5 eV on Fe)", "starting_structure": "a measured one from the Crystallography Open Database"}, "values": {"magnetic_order": "antiferromagnetic", "kind_of_order_is_decided_in_this_method": true, "net_moment_μB_per_formula_unit": 0.0, "site_moments_μB": {"Fe": [3.97, -3.97], "O1": [0.17, -0.17], "O2": [0.08, -0.08]}, "list_of_orders": [{"order": "the ground state's order (spins opposed in 1/3 of the Fe–Fe pairs at 3.06 Å, all at 3.94 Å, none at 6.34 Å and half at 6.36 Å)", "energy_meV_per_magnetic_atom": -101}, {"order": "spins opposed in 1/3 of the Fe–Fe pairs at 3.06 Å, all at 3.94 Å, all at 6.34 Å and half at 6.36 Å", "energy_meV_per_magnetic_atom": -101}, {"order": "spins opposed in 2/3 of the Fe–Fe pairs at 3.06 Å, all at 3.94 Å, half at 6.34 Å and half at 6.36 Å", "energy_meV_per_magnetic_atom": -95}, {"order": "spins opposed in 2/3 of the Fe–Fe pairs at 3.06 Å, none at 3.94 Å, 1/4 at 6.34 Å and 3/4 at 6.36 Å", "energy_meV_per_magnetic_atom": -6.3}, {"order": "parallel spins", "energy_meV_per_magnetic_atom": 0}]}, "measured": ["The measured magnetic order is antiferromagnetic (quoted by Baabu et al., Materials, 2022).", "A real order can be non-collinear, or repeat over a longer distance than any of the few arrangements that are calculated."], "ground_state": {"method": "r²SCAN+U+rVV10", "program": "dft", "energy_above_hull_meV_per_atom": 31}, "notes_on_the_results": {"notes": ["By their coarse meshes of k-points, the list's energies can be several meV off.", "An atom of Fe has a shortest bond of 1.98 Å, against 1.81 in the starting structure. So it may have ended in a higher spin state than the real crystal's, and then the structure, moments and gap aren't the real one's.", "The crystal lies 31 meV per atom above another structure of this formula, a measured one (COD 2211652) in space group Pnma.", "Spins are opposed in 1/3 of the Fe–Fe pairs at 3.07 Å and in all at 3.88 Å. The spins form (001) layers 1.9 Å apart, two up and two down. The pairs that O bridges at over 140° are Fe–O–Fe at 3.88 Å (156°), all opposed.", "This is the lowest state found from 11 collinear starts. The list's distances and energies, per Fe, are from rougher runs with fewer k-points, on the structure relaxed from parallel spins. With the two compared states relaxed and with the full k-points, this state lies 106 meV per Fe below parallel spins. The list leaves out further states, from −4.1 up."]}}